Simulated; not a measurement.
{"material": "amorphous Ga₀.₇Ba₀.₃O₁.₃₅ on Si", "family": "amorphous insulators on silicon, germanium and other cubic channels", "design": {"channel": "Si", "host": "Ga", "guest": "Ba", "share": 0.3, "nitrogen": 0}, "what": "one periodic stack of amorphous Ga₀.₇Ba₀.₃O₁.₃₅ and Si(001), with two interfaces", "formula": "Ba16Ga38O89Si88", "method": "A stack is periodic, with two abrupt interfaces on Si(001), and has no native oxide, interlayer, hydrogen or fixed charge. The insulator has just enough extra anions to take the electrons of the faces' cut bonds. The insulator was melted and quenched between the faces by the learned potential PET-MAD, with every mass set to 25 u, under restraints that keep the channel whole, its back bonds free of anions, the anions apart and the film unpolarised. Then r²SCAN relaxed it for up to about eight steps at one k-point, with the channel's inner planes held, and lined up the two sides by the potentials at their atoms. The insulator's edges are medians over 6 cells of the glass alone, which PET-MAD quenched and r²SCAN relaxed. They are from PBE0 with 1/ε∞ of exact exchange, in one snapshot of PET-MAD's zero-point and 300 K vibrations. The channel's edges are HSE06's at r²SCAN's lattice, with the valence edge raised as spin–orbit coupling raises r²SCAN's. The code is our DFT code, but for the channel's lattice and spin–orbit shift and the glass's ε∞, which are VASP's.", "check_against_measurements": {"summary": "This method failed its check, against internal photoemission from one group on 12 channels and photoemission from seven groups on silicon. Between channels, a change in the insulator's conduction edge over the channel's valence edge was 0.68 eV off (root mean square), where 0.5 was allowed and predicting no change gives 0.70. A change of insulator was 0.69 eV off for electrons, against 0.64, and 0.87 for holes, against 0.92. Without silica, both were about twice as far off as predicting no change. Against internal photoemission, the conduction edges of insulators other than silica lay 0.5 eV too low on silicon, on average, and 0.5 eV too high on germanium. Barriers for holes were 0.7 eV too high on average, and Al₂O₃'s and HfO₂'s on silicon 0.9 to 2.3 eV too high. Nine of the alloy channels weren't compared, SiGe among them. The channel's gap, which the barrier for electrons subtracts, is unchecked, as are the density, the permittivity and the bonds.", "properties": {}}, "caveats": ["The potential feels no long-range field, and it sets where the ions near the interface end up, and so the interface's dipole. Melting eight pairs again in r²SCAN moved their mean barriers by up to 0.7 eV, and the standard errors leave that out.", "A stack has a gap if r²SCAN gives it over 0.3 eV at its one k-point. The others are averaged in, and the mean is unsound if they are the majority.", "By our own rule, a cell is partly crystallised if its cations' strongest Bragg peak is over half a perfect crystal's. Glassy ones have 0.15 to 0.4 of it, and some lie between.", "The hybrid's gaps of these glasses can miss those of real films by about 2 eV either way. Silica's is 9.9 eV against a measured 8.9 (Afanas'ev and Stesmans, 2000)."], "this_stack": {"electron_barrier_ev": 0.076, "hole_barrier_ev": 3.871, "r2scan_gap_at_one_k_point_ev": 0.11}, "mean_of_all_stacks": {"electron_barrier_ev": 0.167, "hole_barrier_ev": 3.78, "percent_with_a_gap": 60.0}, "partly_crystallised": false, "strongest_bragg_peak_of_the_cations": 0.137, "mean_atom_of_the_channel_faces": {"bonds_to_insulator_anions": 2.062, "bonds_to_insulator_cations": 0.0, "bonds_along_the_face": 0.0, "share_with_under_four_bonds": 0.0}, "largest_force_left_ev_angstrom": 0.459, "quench_ps": 14.1, "structure_from_learned_potential": {"lattice_angstrom": [[10.88, 0.0, 0.0], [0.0, 10.88, 0.0], [0.0, 0.0, 35.459]], "sites_fractional": [["Si", 0.027, 0.0231, 0.3865], ["Si", 0.2499, 0.2185, 0.3808], ["Si", 0.9737, 0.4718, 0.3833], ["Si", 0.2733, 0.7682, 0.3868], ["Si", 0.4752, 0.9876, 0.383], ["Si", 0.7594, 0.2724, 0.38], ["Si", 0.5308, 0.5093, 0.3832], ["Si", 0.7325, 0.7243, 0.3866], ["Si", 0.1279, 0.3688, 0.3472], ["Si", 0.3777, 0.1169, 0.3396], ["Si", 0.1257, 0.872, 0.3474], ["Si", 0.3785, 0.622, 0.3482], ["Si", 0.6282, 0.3788, 0.3404], ["Si", 0.8775, 0.1236, 0.3472], ["Si", 0.6255, 0.8719, 0.3485], ["Si", 0.8736, 0.6221, 0.3458], ["Si", 0.0006, 0.2484, 0.3074], ["Si", 0.2447, 0.9935, 0.3055], ["Si", 0.9996, 0.7495, 0.3083], ["Si", 0.2502, 0.4996, 0.3088], ["Si", 0.5006, 0.2506, 0.3053], ["Si", 0.7498, 0.9981, 0.3089], ["Si", 0.5, 0.7497, 0.3082], ["Si", 0.7537, 0.5043, 0.3047], ["Si", 0.125, 0.125, 0.2685], ["Si", 0.375, 0.375, 0.2685], ["Si", 0.125, 0.625, 0.2685], ["Si", 0.375, 0.875, 0.2685], ["Si", 0.625, 0.125, 0.2685], ["Si", 0.875, 0.375, 0.2685], ["Si", 0.625, 0.625, 0.2685], ["Si", 0.875, 0.875, 0.2685], ["Si", 0.0, 0.0, 0.2301], ["Si", 0.25, 0.25, 0.2301], ["Si", 0.0, 0.5, 0.2301], ["Si", 0.25, 0.75, 0.2301], ["Si", 0.5, 0.0, 0.2301], ["Si", 0.75, 0.25, 0.2301], ["Si", 0.5, 0.5, 0.2301], ["Si", 0.75, 0.75, 0.2301], ["Si", 0.125, 0.375, 0.1918], ["Si", 0.375, 0.125, 0.1918], ["Si", 0.125, 0.875, 0.1918], ["Si", 0.375, 0.625, 0.1918], ["Si", 0.625, 0.375, 0.1918], ["Si", 0.875, 0.125, 0.1918], ["Si", 0.625, 0.875, 0.1918], ["Si", 0.875, 0.625, 0.1918], ["Si", 0.0, 0.25, 0.1534], ["Si", 0.25, 0.0, 0.1534], ["Si", 0.0, 0.75, 0.1534], ["Si", 0.25, 0.5, 0.1534], ["Si", 0.5, 0.25, 0.1534], ["Si", 0.75, 0.0, 0.1534], ["Si", 0.5, 0.75, 0.1534], ["Si", 0.75, 0.5, 0.1534], ["Si", 0.125, 0.125, 0.1151], ["Si", 0.375, 0.375, 0.1151], ["Si", 0.125, 0.625, 0.1151], ["Si", 0.375, 0.875, 0.1151], ["Si", 0.625, 0.125, 0.1151], ["Si", 0.875, 0.375, 0.1151], ["Si", 0.625, 0.625, 0.1151], ["Si", 0.875, 0.875, 0.1151], ["Si", 0.0031, 0.9972, 0.0748], ["Si", 0.2491, 0.2559, 0.077], ["Si", 0.9967, 0.5035, 0.0754], ["Si", 0.2476, 0.7547, 0.0748], ["Si", 0.5, 0.9957, 0.0772], ["Si", 0.7527, 0.2516, 0.0761], ["Si", 0.5009, 0.4968, 0.0757], ["Si", 0.7564, 0.7446, 0.0756], ["Si", 0.1291, 0.3854, 0.0375], ["Si", 0.3763, 0.1277, 0.041], ["Si", 0.1236, 0.8749, 0.0322], ["Si", 0.3739, 0.6237, 0.0383], ["Si", 0.6335, 0.3784, 0.036], ["Si", 0.8812, 0.1299, 0.0376], ["Si", 0.6258, 0.8687, 0.0391], ["Si", 0.8861, 0.6316, 0.0335], ["Si", 0.0255, 0.2447, 0.9991], ["Si", 0.2355, 0.0381, 0.9988], ["Si", 0.0275, 0.7427, 0.9795], ["Si", 0.233, 0.5279, 0.9968], ["Si", 0.5284, 0.2205, 0.0038], ["Si", 0.7361, 0.0128, 0.0034], ["Si", 0.5216, 0.7208, 0.0008], ["Si", 0.742, 0.5189, 0.9947], ["Ba", 0.4902, 0.4406, 0.9216], ["O", 0.4689, 0.3414, 0.7167], ["O", 0.7637, 0.8167, 0.6524], ["O", 0.6019, 0.1154, 0.7594], ["O", 0.4937, 0.4339, 0.421], ["Ga", 0.9807, 0.7454, 0.9042], ["O", 0.4474, 0.2773, 0.5541], ["O", 0.7767, 0.1809, 0.5179], ["O", 0.8616, 0.6303, 0.8817], ["O", 0.4493, 0.5311, 0.5841], ["Ga", 0.3062, 0.9773, 0.7301], ["Ba", 0.849, 0.553, 0.8112], ["Ga", 0.4668, 0.2252, 0.7553], ["O", 0.3339, 0.3821, 0.6422], ["O", 0.3857, 0.8958, 0.5748], ["O", 0.3332, 0.2539, 0.4173], ["O", 0.0035, 0.8081, 0.7381], ["O", 0.9865, 0.297, 0.9585], ["Ga", 0.2286, 0.2575, 0.6151], ["O", 0.6782, 0.2264, 0.4153], ["Ga", 0.3691, 0.1846, 0.8429], ["O", 0.1273, 0.6708, 0.8031], ["O", 0.6711, 0.446, 0.8725], ["O", 0.2253, 0.2657, 0.8295], ["O", 0.7557, 0.4649, 0.9513], ["O", 0.6267, 0.6184, 0.3964], ["O", 0.5511, 0.5622, 0.6742], ["Ga", 0.584, 0.0227, 0.8663], ["O", 0.7891, 0.7777, 0.4243], ["O", 0.1816, 0.3941, 0.5853], ["Ba", 0.8132, 0.5722, 0.6819], ["Ga", 0.1205, 0.4118, 0.5332], ["O", 0.1603, 0.5499, 0.5085], ["O", 0.7615, 0.6527, 0.7476], ["Ga", 0.482, 0.9562, 0.536], ["O", 0.4752, 0.7593, 0.9597], ["Ga", 0.1075, 0.0185, 0.6579], ["O", 0.4743, 0.2481, 0.9617], ["O", 0.9469, 0.0357, 0.6761], ["O", 0.2905, 0.4689, 0.9591], ["O", 0.3073, 0.0279, 0.9581], ["Ga", 0.1595, 0.5632, 0.7627], ["O", 0.895, 0.3504, 0.8758], ["O", 0.9503, 0.414, 0.5334], ["O", 0.3064, 0.5086, 0.8544], ["Ga", 0.7038, 0.7733, 0.5249], ["Ba", 0.0124, 0.2472, 0.8041], ["Ga", 0.8234, 0.3243, 0.546], ["Ba", 0.9067, 0.0997, 0.9231], ["O", 0.8062, 0.2223, 0.5905], ["O", 0.365, 0.054, 0.5121], ["O", 0.1223, 0.1322, 0.9882], ["Ga", 0.7665, 0.0811, 0.5614], ["O", 0.7617, 0.3087, 0.8037], ["Ba", 0.2385, 0.4763, 0.4458], ["O", 0.7399, 0.9177, 0.7287], ["O", 0.6853, 0.1547, 0.8748], ["Ga", 0.8361, 0.7989, 0.7536], ["O", 0.5721, 0.8582, 0.5051], ["O", 0.1456, 0.1177, 0.395], ["Ga", 0.322, 0.4025, 0.8149], ["O", 0.2007, 0.2871, 0.5073], ["Ga", 0.3122, 0.1995, 0.5328], ["O", 0.1896, 0.9238, 0.6947], ["Ga", 0.8354, 0.9202, 0.8393], ["Ga", 0.7368, 0.2498, 0.6365], ["O", 0.9315, 0.8944, 0.881], ["Ga", 0.8107, 0.4837, 0.9024], ["Ga", 0.5346, 0.3876, 0.583], ["O", 0.6588, 0.3772, 0.5463], ["O", 0.7237, 0.6233, 0.5051], ["O", 0.5256, 0.2739, 0.4802], ["O", 0.9643, 0.75, 0.5842], ["Ba", 0.9415, 0.6313, 0.4804], ["O", 0.0748, 0.8415, 0.9466], ["Ga", 0.7356, 0.2988, 0.8552], ["Ba", 0.4814, 0.6301, 0.7414], ["O", 0.6314, 0.622, 0.9878], ["O", 0.7867, 0.9602, 0.964], ["O", 0.5072, 0.988, 0.9108], ["Ga", 0.7574, 0.1574, 0.7794], ["Ga", 0.8705, 0.1847, 0.6947], ["O", 0.0262, 0.5217, 0.4221], ["Ga", 0.4925, 0.4069, 0.6691], ["O", 0.8829, 0.1827, 0.7442], ["O", 0.5989, 0.0734, 0.5536], ["Ga", 0.7906, 0.9567, 0.6785], ["O", 0.7238, 0.1134, 0.6699], ["Ba", 0.1243, 0.4206, 0.9101], ["O", 0.51, 0.8424, 0.7799], ["Ba", 0.5375, 0.5239, 0.4928], ["Ga", 0.0821, 0.8254, 0.7848], ["Ga", 0.1179, 0.765, 0.7012], ["O", 0.8661, 0.3699, 0.3931], ["O", 0.3084, 0.4832, 0.7705], ["O", 0.2382, 0.9065, 0.7769], ["O", 0.2441, 0.6633, 0.6145], ["Ga", 0.9724, 0.8834, 0.5478], ["O", 0.3296, 0.7866, 0.8473], ["Ga", 0.2333, 0.9663, 0.5737], ["Ba", 0.7562, 0.9936, 0.4517], ["O", 0.3827, 0.2254, 0.8922], ["Ba", 0.6907, 0.7925, 0.9251], ["O", 0.0234, 0.7105, 0.6625], ["O", 0.1345, 0.6314, 0.9802], ["O", 0.1598, 0.1786, 0.6555], ["O", 0.5907, 0.3345, 0.6303], ["Ba", 0.4892, 0.7494, 0.6232], ["O", 0.4523, 0.289, 0.8051], ["O", 0.6763, 0.8895, 0.8529], ["O", 0.4531, 0.924, 0.7097], ["O", 0.8537, 0.8588, 0.5124], ["O", 0.8477, 0.3284, 0.6685], ["O", 0.6794, 0.7723, 0.5772], ["Ga", 0.5078, 0.2409, 0.4299], ["O", 0.6315, 0.1166, 0.993], ["O", 0.9133, 0.692, 0.9521], ["O", 0.5074, 0.0622, 0.4213], ["Ga", 0.0984, 0.7444, 0.6176], ["O", 0.3219, 0.1407, 0.7428], ["O", 0.23, 0.7257, 0.4277], ["O", 0.9861, 0.9821, 0.4279], ["O", 0.14, 0.9168, 0.6168], ["Ba", 0.2167, 0.9606, 0.4611], ["Ba", 0.2145, 0.3314, 0.7107], ["O", 0.1229, 0.6619, 0.8878], ["O", 0.0422, 0.4467, 0.7606], ["O", 0.2434, 0.138, 0.579], ["Ga", 0.8142, 0.8162, 0.6033], ["Ga", 0.574, 0.95, 0.7449], ["O", 0.221, 0.6544, 0.7227], ["Ga", 0.3823, 0.8875, 0.8106], ["O", 0.8682, 0.9699, 0.5831], ["O", 0.9092, 0.8156, 0.8022], ["Ga", 0.4248, 0.1183, 0.9313], ["Ga", 0.225, 0.6559, 0.8473], ["O", 0.1255, 0.9274, 0.5349], ["O", 0.4399, 0.0347, 0.8328], ["Ga", 0.2932, 0.5086, 0.6038], ["Ba", 0.2963, 0.8223, 0.9223], ["O", 0.3694, 0.8855, 0.3951], ["Ga", 0.5904, 0.2218, 0.5237], ["O", 0.8505, 0.0636, 0.8122]]}, "structure_after_r2scan": {"lattice_angstrom": [[10.88, 0.0, 0.0], [0.0, 10.88, 0.0], [0.0, 0.0, 35.459]], "sites_fractional": [["Si", 0.0236, 0.0208, 0.3869], ["Si", 0.2463, 0.2182, 0.3821], ["Si", 0.9743, 0.4705, 0.3844], ["Si", 0.2667, 0.773, 0.3884], ["Si", 0.4727, 0.9876, 0.3837], ["Si", 0.7584, 0.2745, 0.3807], ["Si", 0.5275, 0.5096, 0.381], ["Si", 0.7268, 0.7238, 0.3865], ["Si", 0.1275, 0.3693, 0.348], ["Si", 0.3758, 0.1182, 0.3406], ["Si", 0.124, 0.8737, 0.3475], ["Si", 0.3739, 0.6258, 0.3492], ["Si", 0.6289, 0.3786, 0.3398], ["Si", 0.8749, 0.1235, 0.3481], ["Si", 0.6216, 0.8717, 0.3487], ["Si", 0.8733, 0.6219, 0.3471], ["Si", 0.0003, 0.2478, 0.308], ["Si", 0.2447, 0.9939, 0.3057], ["Si", 0.9988, 0.749, 0.3084], ["Si", 0.2498, 0.4999, 0.3091], ["Si", 0.4999, 0.2499, 0.3054], ["Si", 0.7489, 0.9977, 0.3091], ["Si", 0.4976, 0.7491, 0.3083], ["Si", 0.755, 0.5052, 0.3048], ["Si", 0.125, 0.125, 0.2685], ["Si", 0.375, 0.375, 0.2685], ["Si", 0.125, 0.625, 0.2685], ["Si", 0.375, 0.875, 0.2685], ["Si", 0.625, 0.125, 0.2685], ["Si", 0.875, 0.375, 0.2685], ["Si", 0.625, 0.625, 0.2685], ["Si", 0.875, 0.875, 0.2685], ["Si", 0.0, 0.0, 0.2301], ["Si", 0.25, 0.25, 0.2301], ["Si", 0.0, 0.5, 0.2301], ["Si", 0.25, 0.75, 0.2301], ["Si", 0.5, 0.0, 0.2301], ["Si", 0.75, 0.25, 0.2301], ["Si", 0.5, 0.5, 0.2301], ["Si", 0.75, 0.75, 0.2301], ["Si", 0.125, 0.375, 0.1918], ["Si", 0.375, 0.125, 0.1918], ["Si", 0.125, 0.875, 0.1918], ["Si", 0.375, 0.625, 0.1918], ["Si", 0.625, 0.375, 0.1918], ["Si", 0.875, 0.125, 0.1918], ["Si", 0.625, 0.875, 0.1918], ["Si", 0.875, 0.625, 0.1918], ["Si", 0.0, 0.25, 0.1534], ["Si", 0.25, 0.0, 0.1534], ["Si", 0.0, 0.75, 0.1534], ["Si", 0.25, 0.5, 0.1534], ["Si", 0.5, 0.25, 0.1534], ["Si", 0.75, 0.0, 0.1534], ["Si", 0.5, 0.75, 0.1534], ["Si", 0.75, 0.5, 0.1534], ["Si", 0.125, 0.125, 0.1151], ["Si", 0.375, 0.375, 0.1151], ["Si", 0.125, 0.625, 0.1151], ["Si", 0.375, 0.875, 0.1151], ["Si", 0.625, 0.125, 0.1151], ["Si", 0.875, 0.375, 0.1151], ["Si", 0.625, 0.625, 0.1151], ["Si", 0.875, 0.875, 0.1151], ["Si", 1.0, 0.9998, 0.0746], ["Si", 0.2489, 0.255, 0.0773], ["Si", 0.0048, 0.4973, 0.0761], ["Si", 0.2459, 0.7551, 0.0749], ["Si", 0.5002, 0.9958, 0.0768], ["Si", 0.7506, 0.2527, 0.0767], ["Si", 0.4976, 0.5006, 0.0763], ["Si", 0.7512, 0.751, 0.0757], ["Si", 0.1317, 0.3811, 0.0364], ["Si", 0.3727, 0.1259, 0.0415], ["Si", 0.1211, 0.8753, 0.0327], ["Si", 0.3719, 0.6255, 0.0382], ["Si", 0.6254, 0.3771, 0.0381], ["Si", 0.8784, 0.1353, 0.0378], ["Si", 0.6255, 0.8732, 0.0368], ["Si", 0.863, 0.6063, 0.0402], ["Si", 0.0218, 0.2443, 0.9983], ["Si", 0.2302, 0.0375, 0.9998], ["Si", 0.0437, 0.7578, 0.9797], ["Si", 0.2319, 0.5287, 0.9972], ["Si", 0.5195, 0.225, 0.0044], ["Si", 0.7345, 0.0246, 0.0024], ["Si", 0.5174, 0.7227, 0.0005], ["Si", 0.7298, 0.5124, 0.996], ["Ba", 0.4783, 0.444, 0.9161], ["O", 0.473, 0.3537, 0.7179], ["O", 0.755, 0.8301, 0.6503], ["O", 0.6046, 0.1218, 0.7579], ["O", 0.4865, 0.4272, 0.4175], ["Ga", 0.0032, 0.749, 0.903], ["O", 0.4483, 0.2907, 0.5551], ["O", 0.7731, 0.1968, 0.5193], ["O", 0.9014, 0.6122, 0.8902], ["O", 0.4472, 0.5457, 0.5897], ["Ga", 0.3219, 0.9803, 0.7296], ["Ba", 0.8634, 0.5541, 0.8086], ["Ga", 0.4717, 0.232, 0.7544], ["O", 0.3288, 0.395, 0.6458], ["O", 0.3879, 0.9063, 0.5746], ["O", 0.3257, 0.2459, 0.4205], ["O", 0.0042, 0.8187, 0.7475], ["O", 0.9881, 0.2957, 0.957], ["Ga", 0.2256, 0.2716, 0.6176], ["O", 0.6766, 0.2315, 0.4165], ["Ga", 0.3695, 0.1854, 0.8419], ["O", 0.1286, 0.6796, 0.806], ["O", 0.6783, 0.4602, 0.8741], ["O", 0.2279, 0.267, 0.8267], ["O", 0.7576, 0.4603, 0.9539], ["O", 0.6247, 0.6139, 0.399], ["O", 0.5427, 0.5758, 0.6747], ["Ga", 0.5828, 0.0346, 0.871], ["O", 0.7817, 0.7829, 0.424], ["O", 0.1841, 0.4079, 0.5875], ["Ba", 0.8022, 0.5824, 0.6781], ["Ga", 0.1143, 0.427, 0.536], ["O", 0.1467, 0.5604, 0.5083], ["O", 0.7684, 0.6484, 0.7419], ["Ga", 0.4834, 0.9666, 0.5355], ["O", 0.4747, 0.7578, 0.9586], ["Ga", 0.1106, 0.0309, 0.6609], ["O", 0.4617, 0.2599, 0.9632], ["O", 0.9478, 0.0471, 0.6773], ["O", 0.2839, 0.4793, 0.9575], ["O", 0.3001, 0.0309, 0.9589], ["Ga", 0.1571, 0.5769, 0.7654], ["O", 0.8911, 0.3402, 0.8785], ["O", 0.9511, 0.422, 0.5466], ["O", 0.3116, 0.505, 0.8549], ["Ga", 0.7128, 0.785, 0.5237], ["Ba", 0.0157, 0.2265, 0.8046], ["Ga", 0.8184, 0.3361, 0.5494], ["Ba", 0.8987, 0.1108, 0.9159], ["O", 0.7931, 0.2306, 0.5926], ["O", 0.3657, 0.0691, 0.5134], ["O", 0.1133, 0.1263, 0.99], ["Ga", 0.7629, 0.0916, 0.5614], ["O", 0.7619, 0.3115, 0.8048], ["Ba", 0.2401, 0.4718, 0.4496], ["O", 0.7502, 0.9213, 0.7276], ["O", 0.6645, 0.1789, 0.8792], ["Ga", 0.8349, 0.7958, 0.7545], ["O", 0.5799, 0.873, 0.505], ["O", 0.1399, 0.1189, 0.3963], ["Ga", 0.3236, 0.4052, 0.8136], ["O", 0.1974, 0.3008, 0.5106], ["Ga", 0.3109, 0.2133, 0.5351], ["O", 0.1896, 0.9368, 0.698], ["Ga", 0.8233, 0.9091, 0.8401], ["Ga", 0.7278, 0.2549, 0.6389], ["O", 0.9246, 0.8854, 0.8825], ["Ga", 0.8172, 0.4764, 0.9053], ["Ga", 0.5327, 0.405, 0.5832], ["O", 0.6565, 0.3952, 0.5468], ["O", 0.7534, 0.6435, 0.5015], ["O", 0.5258, 0.2824, 0.4799], ["O", 0.9684, 0.7686, 0.5862], ["Ba", 0.9679, 0.6854, 0.4706], ["O", 0.0949, 0.8328, 0.943], ["Ga", 0.7312, 0.3086, 0.8554], ["Ba", 0.471, 0.6537, 0.7409], ["O", 0.6266, 0.62, 0.9888], ["O", 0.7884, 0.9832, 0.9623], ["O", 0.5033, 0.0036, 0.9151], ["Ga", 0.7532, 0.1591, 0.7816], ["Ga", 0.8649, 0.1913, 0.697], ["O", 0.0288, 0.5183, 0.4235], ["Ga", 0.4878, 0.4192, 0.67], ["O", 0.8792, 0.1831, 0.7465], ["O", 0.596, 0.0854, 0.554], ["Ga", 0.7961, 0.9624, 0.6782], ["O", 0.7208, 0.1173, 0.6713], ["Ba", 0.123, 0.431, 0.9069], ["O", 0.5523, 0.8512, 0.7814], ["Ba", 0.5835, 0.5287, 0.4803], ["Ga", 0.0899, 0.8682, 0.7971], ["Ga", 0.1086, 0.7826, 0.7081], ["O", 0.8648, 0.3711, 0.3949], ["O", 0.3106, 0.4973, 0.7715], ["O", 0.2894, 0.8924, 0.7729], ["O", 0.2385, 0.6764, 0.6187], ["Ga", 0.9754, 0.9011, 0.5496], ["O", 0.3666, 0.7725, 0.8439], ["Ga", 0.2369, 0.9795, 0.5754], ["Ba", 0.7514, 0.0037, 0.451], ["O", 0.3665, 0.2281, 0.892], ["Ba", 0.7068, 0.7944, 0.9297], ["O", 0.0147, 0.7454, 0.6665], ["O", 0.1218, 0.6287, 0.9873], ["O", 0.1559, 0.1931, 0.6577], ["O", 0.586, 0.3466, 0.6313], ["Ba", 0.4901, 0.7652, 0.6252], ["O", 0.4554, 0.2921, 0.8049], ["O", 0.6741, 0.899, 0.8638], ["O", 0.4675, 0.923, 0.7077], ["O", 0.8569, 0.8841, 0.5138], ["O", 0.8385, 0.3339, 0.671], ["O", 0.6828, 0.7769, 0.5756], ["Ga", 0.5042, 0.2425, 0.4297], ["O", 0.6243, 0.1241, 0.9934], ["O", 0.9077, 0.7218, 0.9656], ["O", 0.5076, 0.0635, 0.422], ["Ga", 0.0966, 0.7637, 0.622], ["O", 0.331, 0.1469, 0.7405], ["O", 0.2159, 0.7366, 0.4295], ["O", 0.9855, 0.977, 0.4287], ["O", 0.1455, 0.9332, 0.619], ["Ba", 0.2228, 0.9864, 0.4604], ["Ba", 0.2143, 0.343, 0.7147], ["O", 0.15, 0.673, 0.8878], ["O", 0.0519, 0.4458, 0.7668], ["O", 0.2492, 0.1509, 0.582], ["Ga", 0.8134, 0.8275, 0.6024], ["Ga", 0.5877, 0.9548, 0.7425], ["O", 0.2069, 0.6537, 0.7216], ["Ga", 0.4127, 0.886, 0.8091], ["O", 0.8659, 0.9847, 0.5844], ["O", 0.8472, 0.7879, 0.8058], ["Ga", 0.4128, 0.1304, 0.9328], ["Ga", 0.2424, 0.6593, 0.8448], ["O", 0.1279, 0.945, 0.5367], ["O", 0.4457, 0.036, 0.8354], ["Ga", 0.2904, 0.5236, 0.6078], ["Ba", 0.3174, 0.8391, 0.9154], ["O", 0.3671, 0.8871, 0.3978], ["Ga", 0.5873, 0.2357, 0.5245], ["O", 0.8307, 0.0642, 0.8177]]}, "definitions": "The barrier for holes is the channel's valence edge less the insulator's, and that for electrons is the insulator's conduction edge less the channel's. By our own rule, the glass's valence edge passes over one filled level for every 20 anions, which in oxides usually puts it 0.2 to 0.7 eV under the highest, and with nitrogen can put it further. Its conduction edge passes over up to as many empty levels that are spread over fewer than ten atoms.", "run_times": ["r²SCAN and HSE06 on the channel's crystal in our DFT code (8 atoms): 26 s on 16 vCPUs (Intel Xeon).", "melt, quench and vibrations of the glass with PET-MAD, 6 runs (113 atoms): 2,467 to 2,678 s each on 4 vCPUs (AMD EPYC).", "r²SCAN relaxation of the glass in our DFT code, 6 runs (113 atoms): 236 to 598 s each on 16 vCPUs (AMD EPYC, Intel Xeon).", "levels of the glass in our DFT code, once with HSE06 and twice with dielectric-dependent PBE0, 6 runs (113 atoms): 511 to 1,018 s each on 16 vCPUs (AMD EPYC, Intel Xeon).", "melt and quench of the insulator on the channel with PET-MAD, 10 runs (231 atoms): 974 to 4,898 s each on 16 vCPUs (AMD EPYC, Intel Xeon).", "r²SCAN relaxation of the stack in our DFT code, 10 runs (231 atoms): 194 to 571 s each on 16 vCPUs (AMD EPYC, Intel Xeon)."]}